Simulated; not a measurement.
{"formula": "Yb2GeSe4", "space_group": "P2_1/m", "property": "relaxed structure and formation energy", "method": {"name": "r²SCAN+rVV10", "program": "our DFT code", "known_error": "On compounds with a large volume per atom in our tests, it missed measured formation enthalpies by 0.06 eV per atom and volumes by 1.7% on average."}, "notes": ["A learned potential took the relaxation's first steps, and DFT finished it. No distortion of lower symmetry was looked for, except any that an order of spins or orbitals brings, so the crystal may be unstable against one.", "The values with spin–orbit coupling rest on a further run, with no atom moved and the spins started along c. All the others leave it out. In our tests on six compounds, our DFT code and VASP differed by 0.01 eV per atom on average in the coupling's effect on the formation energy.", "The hull is built from a list of measured and predicted phases of these elements, in the same method. Most of those were relaxed by a learned potential and then loosely by DFT, which in a few left the potential's cell as it was.", "A label such as Yb1 counts that element's sites, in the structure's order.", "The formation energy is relative to fcc Yb, diamond Ge and trigonal Se.", "A real form can lie above another if it is made at high pressure or temperature. DFT can also misrank two forms, as r²SCAN puts rutile above anatase, and hcp Co above bcc.", "r²SCAN binds trivalent Yb too weakly, by about 0.6 eV for each Yb atom beyond its usual error, and divalent YbCl₂ by 0.4, in our tests against measurement."], "caution": "Some of these results are doubtful; see the notes after them.", "values": {"formation_energy_eV_per_atom": -1.339, "energy_above_hull_meV_per_atom": 135, "cohesive_energy_eV_per_atom": 4.1, "band_gap_eV": 0.0, "states_at_fermi_level_per_eV_per_atom": null, "unenhanced_sommerfeld_coefficient_mJ_per_K2_per_mol_of_atoms": null, "density_g_per_cm3": 7.03, "volume_Å3_per_atom": 24.8, "magnetic_order": "ferromagnetic", "kind_of_order_is_decided_in_this_method": false, "net_moment_μB_per_formula_unit": 0.06, "formation_energy_with_spin_orbit_eV_per_atom": -1.326, "band_gap_with_spin_orbit_eV": 0.0, "states_at_fermi_level_with_spin_orbit_per_eV_per_atom": null, "dimensions_of_bonding": 3, "is_polar": false, "nearest_neighbours_Å": {"Ge–Se": 2.37, "Yb–Se": 2.9}, "neighbours": {"Yb1": "8 Se (6 at 2.96 to 3.03 and 2 at 3.66 Å) and 1 Ge at 3.27 Å [1 more Se at 4.36 Å]", "Yb2": "8 Se (6 at 2.90 to 3.00 and 2 at 3.69 Å) and 1 Ge at 3.61 Å [1 more Se at 4.17 Å]", "Ge": "4 Se (1 at 2.37 and 3 at 2.38 Å) and 1 Yb at 3.27 Å [GeSe₄ tetrahedron, angles 95 to 122°]", "Se1": "1 Ge at 2.37 Å and 4 Yb (1 at 2.90, 1 at 2.97 and 2 at 3.69 Å)", "Se2": "1 Ge at 2.38 Å and 4 Yb (1 at 2.91, 1 at 2.96 and 2 at 3.66 Å)", "Se3": "1 Ge at 2.38 Å and 4 Yb (1 at 2.97, 2 at 3.00 and 1 at 3.03 Å)"}, "shortest_distances_of_other_pairs_Å": {"Yb–Yb": 3.87}, "lowest_mixture_of_other_formulas": [{"formula": "Yb3Se4", "space_group": "C2/m", "share_of_atoms": 0.667, "formation_energy_eV_per_atom": -2.077, "structure_is_by_analogy": true}, {"formula": "GeSe", "space_group": "R-3m", "share_of_atoms": 0.191, "formation_energy_eV_per_atom": -0.242, "structure_is_from": "Alexandria"}, {"formula": "GeSe2", "space_group": "I-42d", "share_of_atoms": 0.143, "formation_energy_eV_per_atom": -0.301, "structure_is_from": "the Materials Project"}], "energy_above_that_mixture_meV_per_atom": 135}, "structure": {"cell": {"a": 6.727, "b": 6.869, "c": 7.846, "beta": 106.76}, "sites": [["Yb", "2e", 0.2403, 0.25, 0.0635], ["Yb", "2e", 0.2203, 0.25, 0.5512], ["Ge", "2e", 0.7483, 0.25, 0.1854], ["Se", "2e", 0.5725, 0.25, 0.4076], ["Se", "2e", 0.5642, 0.25, 0.8768], ["Se", "4f", -0.0028, 0.5062, 0.246]], "relaxed_in": "r²SCAN+rVV10", "before_relaxation": {"source": "a calculated one from the Materials Project", "space_group": "P2_1/m", "cell": {"a": 6.798, "b": 7.053, "c": 8.028, "beta": 107.58}, "sites": [["Yb", "2e", 0.2263, 0.25, 0.0546], ["Yb", "2e", 0.2336, 0.25, 0.561], ["Ge", "2e", 0.7625, 0.25, 0.1946], ["Se", "2e", 0.5632, 0.25, 0.3877], ["Se", "2e", 0.5689, 0.25, 0.8973], ["Se", "4f", 0.0039, 0.5041, 0.2562]]}}, "notes_on_the_results": {"notes": ["Through its 8 Se, Yb1 shares faces with 2 Yb, edges with 6 Yb and 4 Ge, and corners with 6 Yb. Through its 8 Se, Yb2 shares faces with 2 Yb, edges with 6 Yb and 3 Ge, and corners with 6 Yb and 2 Ge. Through its 4 Se, Ge shares edges with 7 Yb, and corners with 2 Yb.", "Another structure of this formula, one built by analogy with a form of Sr₂GeSe₄, in space group Ama2, lies 45 meV per atom below the crystal. That structure has a formation energy of −1.384 eV per atom and 25.2 Å³ per atom, and is listed with 14 atoms in its primitive cell. On its own mesh of k-points, that structure's gap is zero in r²SCAN+rVV10.", "The GeSe in the mixture lies 29 meV per atom below a measured form, which is in space group Pnma (COD 1528768).", "The relaxed crystal is itself among the listed phases, one from the Materials Project, and the Materials Project or the COD lists a sample in its space group.", "The magnetic order is undecided, since no order with opposed spins was tried. DFT often gives a metal weak moments that the real one lacks, so this one's may not be real.", "It has no gap, as the valence and conduction bands overlap, by at least 0.04 eV. r²SCAN puts ytterbium's filled 4f states too high, which often closes a gap, and then makes its magnetic order unreliable. In that functional the crystal's electrons nearly fill whole bands, so the real one may well be a semiconductor.", "Its moment on Yb probably comes from its 4f states lying too high, since divalent Yb has none.", "No value is given for the states at the Fermi level or the Sommerfeld coefficient, since the states vary too steeply with energy there for an average to describe them."]}, "run_times": {"relaxation_and_ground_state": ["Our DFT code, r²SCAN+rVV10 single point (14 atoms, 24 k-points, spin-polarised): 3.6 min on 4 vCPUs (AMD EPYC).", "Our DFT code, r²SCAN+rVV10 single point, 5 runs (14 atoms): from 20 s (96 k-points, light settings) to 7.6 min (96 k-points, spin-polarised, light settings) on 16 vCPUs (AMD EPYC), summing to 14 min.", "Our DFT code, r²SCAN+rVV10 relaxation (14 atoms, 96 k-points, spin-polarised, 10 steps): 15 min on 16 vCPUs (AMD EPYC).", "Our DFT code, r²SCAN+rVV10 single point with band energies (14 atoms, 280 k-points, bands at 220 k-points, spin-polarised): 5.5 min on 16 vCPUs (AMD EPYC).", "Our DFT code, r²SCAN+rVV10 single point with density of states (14 atoms, 60 k-points, 480-point k-mesh for the density of states, spin-polarised): 1.7 min on 16 vCPUs (AMD EPYC).", "Our DFT code, r²SCAN+rVV10+SOC single point with density of states (14 atoms, 60 k-points, 480-point k-mesh for the density of states): 19 min on 16 vCPUs (AMD EPYC).", "Together these used 15 vCPU-hours."]}}